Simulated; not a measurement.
{"formula": "AgBSe2", "space_group": "I-42d", "property": "surface energy and band edges", "of": {"face": "(1 1 0)", "termination": "Se, with AgB at 0.33 Å beneath it as cut"}, "method": {"name": "r²SCAN on a slab, with HSE06 for the band edges that are marked so", "program": "dft", "known_error": "In our tests on ten faces, ionisation energies were on average 0.4 eV off in HSE06 and 0.8 in r²SCAN, and up to 1.1 and 1.7 too low (MgO), and seven faces' affinities 0.3 and 0.4 eV off on average, and up to 0.9 and 1.2; the surface energy is untested."}, "notes": ["The band edges are the crystal's own, and leave out the face's states in the gap.", "The cut breaks 5.4 Ag–Se (2.66 Å) and 5.4 B–Se (2.09 Å) bonds per nm², for the two new faces together.", "The slab is bare and stoichiometric. A learned potential (PET-OMat) chose its cut and starting positions, from which r²SCAN relaxed it, with its middle held. A reconstruction may have been missed.", "The remaining notes are on the crystal's structure and ground state.", "r²SCAN puts Cu's and Ag's filled d levels too high, so such a compound's gap is typically 0.6 to 1.1 eV too narrow, and can close."], "values": {"surface_energy_J_per_m2": 0.18, "ionisation_energy_eV": 5.39, "electron_affinity_eV": 3.24, "ionisation_energy_hse06_eV": 5.69, "electron_affinity_hse06_eV": 3.07, "gap_at_face_eV": 1.77, "empty_surface_states_below_conduction_bottom_eV": 0.37, "tensile_surface_stress_averaged_over_directions_N_per_m": 1.4, "outer_atoms_move_out_from_slab_middle_A": {"Se": 0.36}}, "structure": {"cell": {"a": 5.79, "c": 9.119}, "sites": [["Ag", "4a", 0, 0, 0], ["B", "4b", 0, 0, 0.5], ["Se", "8d", 0.3302, 0.25, 0.125]], "relaxed_in": "r²SCAN", "starting_structure": "a calculated one from the Alexandria database", "slab": {"atoms": 40, "thickness_A": 20.5, "surface_cell": {"a": 6.13, "b": 6.13, "gamma": 96.2}}}, "ground_state": {"method": "r²SCAN", "program": "dft", "energy_above_hull_meV_per_atom": 54, "magnetic_order": "none"}, "run_times": {"this_property": ["The learned potential PET-OMat, first guess at the structure, which DFT may not use (8 atoms): 8 s on 4 vCPUs (AMD EPYC).", "The learned potential PET-OMat, screening and relaxations of candidate slabs, 3 runs (at most 128 atoms): from 92 s (1 face) to 7.2 min (13 faces) on 16 vCPUs, summing to 11 min.", "r²SCAN relaxation in a fixed cell, 6 runs (cell with vacuum): from 18 s (24 atoms, 9 k-points, 6 steps) to 91 s (72 atoms, 6 k-points, 11 steps) on 16 vCPUs (AMD EPYC), summing to 3.8 min.", "r²SCAN single point, 7 runs: from 9 s (8 atoms, 96 k-points) to 38 s (24 atoms, 16 k-points, cell with vacuum) on 4 vCPUs (AMD EPYC), summing to 2.4 min.", "r²SCAN single point, 6 runs (cell with vacuum): from 16 s (24 atoms, 16 k-points) to 47 s (72 atoms, 8 k-points) on 16 vCPUs (AMD EPYC), summing to 2.9 min.", "r²SCAN single point with band energies, 3 runs (cell with vacuum): from 50 s (40 atoms, 16 k-points, bands at 20 k-points) to 2.4 min (72 atoms, 8 k-points, bands at 18 k-points) on 16 vCPUs (AMD EPYC), summing to 4.2 min.", "r²SCAN single point with band energies (8 atoms, 75 k-points, bands at 1 k-point): 7 s on 4 vCPUs (AMD EPYC).", "HSE06 single point with band energies (8 atoms, 75 k-points, bands at 5 k-points): 26 s on 16 vCPUs (AMD EPYC).", "HSE06 single point, 3 runs (cell with vacuum): from 26 s (24 atoms, 4 k-points) to 1.8 min (48 atoms, 3 k-points) on 16 vCPUs (AMD EPYC), summing to 3.0 min.", "Together these used 7.0 vCPU-hours.", "These runs were for 3 cuts of its faces together."]}}